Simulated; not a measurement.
{"formula": "BaSr2CaSb2O", "space_group": "I4mm", "property": "infrared spectrum", "method": {"name": "r²SCAN+rVV10, from the harmonic vibrations at Γ and the Born charges, with the response to a field in r²SCAN", "program": "dft", "known_error": "In our tests of r²SCAN on 200 measured infrared and Raman lines of 41 crystals, half of the frequencies were within 1.6% and nine in ten within 7%, soft ones worst, but no intensity was compared with a measurement."}, "notes": ["By symmetry, the optical modes are B1, seen in Raman spectra alone; and 5A1 + 6E, seen in both Raman and infrared spectra.", "Only a few kinds of bond are examined in naming a mode's motion, so it may also stretch others.", "The lines are at their harmonic, transverse frequencies. Stability away from Γ wasn't calculated. Intensities are areas, averaged over directions and for a mole of the formula as it's written. A relative one has the largest as 100, and is null where symmetry forbids the line. Brackets give the direction of the field that is absorbed. Only the main shares of the kinetic energy are given.", "The values leave out spin–orbit coupling.", "The remaining notes are on the crystal's structure and ground state.", "The gap in r²SCAN+rVV10 is typically 20 to 30% too narrow, by our tests.", "With spin–orbit coupling a gap in r²SCAN+rVV10 is usually too narrow, so it needn't be nearer the real one than the gap without."], "structure": {"cell": {"a": 4.958, "c": 17.539}, "sites": [["Ba", "2a", 0, 0, 0], ["Sr", "4b", 0, 0.5, 0.182], ["Ca", "2a", 0, 0, 0.336], ["Sb", "2a", 0, 0, 0.5421], ["Sb", "2a", 0, 0, 0.8123], ["O", "2a", 0, 0, 0.2039]], "relaxed_in": "r²SCAN+rVV10", "starting_structure": "a calculated one from the Open Quantum Materials Database"}, "values": {"infrared_active_lines": 11, "strongest_line_cm-1": 292, "its_intensity_km_per_mol": 1417, "total_intensity_km_per_mol": 3189, "highest_polar_longitudinal_frequency_cm-1": 337, "lines": [{"frequency_cm-1": 57, "symmetry": "E (⊥ c)", "relative_intensity": 2, "raman_active": true, "kinetic_energy": "Sb 44%, Ba 43%"}, {"frequency_cm-1": 96, "symmetry": "A1 (∥ c)", "relative_intensity": 5, "raman_active": true, "kinetic_energy": "Ba 49%, Sb 44%"}, {"frequency_cm-1": 96, "symmetry": "E (⊥ c)", "relative_intensity": 18, "raman_active": true, "kinetic_energy": "Sb 45%, Sr 29%, Ca 16%"}, {"frequency_cm-1": 97, "symmetry": "B1", "relative_intensity": null, "raman_active": true, "kinetic_energy": "Sr 100%"}, {"frequency_cm-1": 100, "symmetry": "E (⊥ c)", "relative_intensity": 28, "raman_active": true, "kinetic_energy": "Sb 60%, Ba 21%, Ca 15%"}, {"frequency_cm-1": 106, "symmetry": "A1 (∥ c)", "relative_intensity": 4, "raman_active": true, "kinetic_energy": "Sb 39%, Sr 27%, Ca 16%"}, {"frequency_cm-1": 114, "symmetry": "E (⊥ c)", "relative_intensity": 1, "raman_active": true, "kinetic_energy": "Ca 51%, Sr 34%"}, {"frequency_cm-1": 140, "symmetry": "A1 (∥ c)", "relative_intensity": 13, "raman_active": true, "kinetic_energy": "Sb 75%"}, {"frequency_cm-1": 163, "symmetry": "E (⊥ c)", "relative_intensity": 10, "raman_active": true, "kinetic_energy": "Sr 89%"}, {"frequency_cm-1": 197, "symmetry": "A1 (∥ c)", "relative_intensity": 0, "raman_active": true, "kinetic_energy": "Ca 71%, Sr 26%"}, {"frequency_cm-1": 292, "symmetry": "E (⊥ c)", "relative_intensity": 100, "raman_active": true, "kinetic_energy": "O 94%"}, {"frequency_cm-1": 302, "symmetry": "A1 (∥ c)", "relative_intensity": 43, "raman_active": true, "kinetic_energy": "O 88%", "motion": "stretches Ca–O"}]}, "ground_state": {"method": "r²SCAN+rVV10", "program": "dft", "energy_above_hull_meV_per_atom": 80, "magnetic_order": "none"}, "notes_on_the_results": {"notes": ["The Born charges, as means over directions and each element's atoms, are 2.31 for Ba, 2.32 for Sr, 2.49 for Ca, −3.17 for Sb and −3.11 for O."]}, "run_times": {"this_property": ["r²SCAN+rVV10 finite-difference Γ-point phonons with their ground state (7 atoms, 100 k-points): 39 s on 16 vCPUs (Intel Xeon).", "r²SCAN DFPT permittivity and Born charges with their ground state (7 atoms, 100 k-points, 600-point k-mesh for the density and further k-points of its own for the field's response): 55 s on 16 vCPUs (AMD EPYC).", "Together these used 25 vCPU-minutes."]}}